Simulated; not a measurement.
{"material": "amorphous Sn₆₂Al₃₈ oxide", "nominal_atomic_percent": {"Al": 13.52, "O": 64.41, "Sn": 22.06}, "how_its_cells_were_made": "The learned potential PET-MAD-S 1.6 cooled 6 melts of about 103 atoms (starting temperature 3300 to 3800 K) at 73 to 83 K/ps, with its pressure corrected to DFT's, to 45% of their starting temperature, and then to 300 K in a few ps. VASP, in r²SCAN+rVV10 without spin, then relaxed each glass's atoms and volume at 0 K. Springs kept the hot anions from pairing. So fast a quench leaves more disorder than a real glass has, and the composition may really crystallise or unmix.", "cell": "Number 5 of 6. One cell's values scatter about the glass's.", "atoms_in_the_cell": {"Al": 14, "O": 67, "Sn": 23}, "structure": {"method": "A learned potential's quench, last relaxed in r²SCAN+rVV10 by our DFT code.", "cubic_cell_side_angstrom": 10.784, "positions_angstrom": {"Al": [[3.39, 0.55, 9.77], [8.19, 4.84, 7.36], [8.13, 9.92, 1.77], [2.77, 2.84, 0.21], [6.76, 0.19, 6.04], [0.17, 2.48, 2.06], [10.02, 6.58, 0.17], [10.58, 10.53, 2.63], [8.48, 1.55, 3.86], [9.02, 7.55, 6.23], [3.47, 6.0, 4.96], [6.65, 3.44, 5.6], [1.41, 8.95, 5.31], [5.28, 3.3, 9.72]], "O": [[8.61, 7.63, 10.4], [8.42, 0.76, 5.46], [0.33, 5.24, 10.34], [7.93, 3.22, 4.23], [1.75, 3.35, 1.69], [10.14, 1.39, 3.3], [5.37, 3.91, 8.08], [2.64, 7.65, 5.04], [6.55, 2.14, 10.41], [9.83, 1.94, 8.83], [2.7, 1.44, 3.71], [4.1, 9.71, 10.43], [5.96, 1.75, 5.62], [3.11, 2.13, 6.47], [1.65, 0.1, 9.28], [7.0, 5.16, 5.87], [7.16, 10.62, 7.71], [7.6, 0.66, 2.62], [3.87, 10.68, 8.09], [9.83, 10.14, 9.19], [3.73, 9.04, 2.68], [1.03, 0.66, 1.64], [7.64, 3.16, 1.69], [5.07, 7.07, 4.51], [1.45, 9.24, 7.14], [0.66, 6.06, 4.15], [7.1, 9.98, 0.25], [5.08, 2.82, 2.87], [5.84, 10.07, 4.82], [9.71, 10.41, 1.01], [7.2, 6.16, 8.15], [3.82, 2.26, 9.42], [2.76, 10.23, 5.37], [0.84, 6.64, 7.79], [9.23, 9.3, 3.09], [0.59, 7.77, 10.15], [6.42, 5.51, 2.7], [9.02, 4.44, 8.98], [8.73, 5.37, 0.8], [10.38, 4.07, 2.73], [3.24, 1.18, 0.65], [6.24, 8.28, 9.21], [4.26, 3.87, 0.41], [7.99, 3.12, 6.89], [0.95, 9.38, 3.52], [3.64, 7.12, 9.15], [1.28, 2.47, 10.08], [4.11, 5.97, 6.69], [4.99, 8.46, 6.78], [9.86, 2.39, 0.57], [10.49, 8.14, 5.44], [6.86, 8.65, 2.36], [2.23, 4.5, 8.63], [0.05, 3.62, 6.95], [8.74, 6.48, 3.57], [7.42, 7.79, 5.57], [5.4, 7.05, 0.71], [0.33, 0.78, 6.39], [5.08, 0.16, 1.97], [4.8, 3.95, 5.31], [9.02, 8.3, 7.78], [6.5, 4.66, 10.37], [0.12, 6.82, 1.73], [9.4, 5.84, 6.43], [2.31, 4.72, 5.66], [2.66, 5.95, 0.83], [3.29, 5.41, 3.23]], "Sn": [[1.37, 5.24, 2.33], [0.57, 5.46, 6.15], [5.3, 9.11, 1.14], [7.9, 9.5, 9.16], [2.96, 0.14, 2.29], [8.24, 3.5, 10.61], [6.89, 7.22, 3.7], [0.23, 3.73, 8.98], [3.63, 4.0, 7.17], [6.18, 1.76, 1.64], [4.36, 8.82, 8.61], [0.13, 8.57, 8.41], [9.54, 1.83, 6.86], [10.77, 0.77, 10.36], [6.94, 6.56, 10.14], [8.41, 4.63, 2.77], [1.98, 6.28, 9.67], [4.24, 8.97, 4.85], [4.58, 5.38, 1.67], [2.15, 0.44, 7.1], [4.23, 2.18, 4.61], [5.94, 6.66, 6.66], [10.42, 7.71, 3.43]]}}, "density": {"method": "The volume that VASP's r²SCAN+rVV10 gave after the learned potential's quench.", "known_error": "It was 4% from the measured density (root mean square) in 45 oxide glasses and dense films.", "g_per_cm3": 5.53}, "thermal_conductivity": {"method": "Calculated by the harmonic theory of Allen and Feldman, in r²SCAN+rVV10 without spin, by our plane-wave PAW DFT code. That relaxed the cell's atoms again at its volume, to 0.003 eV/Å, and found its force constants by perturbation theory, at 500 eV and Γ. They were interpolated to 4×4×4 wavevectors, with the long-ranged forces of the Born charges. A mode's diffusivity sums its couplings to the others by the heat flux, and we gave that sum's delta function a Gaussian's standard deviation of 1.2 meV, which is four spacings of the lower half of the modes. The modes have Bose–Einstein statistics, and the structure is frozen at every temperature. Anharmonicity, the long free paths of sound waves, any electrons' heat and a film's interfaces are left out.", "known_error": "It usually reads low, and it failed its check on films. For about 55 bulk oxide glasses at room temperature, it gave a median 0.8 of the measured value, and 0.65 to 1.1 for eight in ten. About a quarter of those were measured as diffusivities, which we multiplied by our own heat capacities. For 19 oxide and nitride films the median was 0.8 too, but that range was 0.5 to 1.6, and it predicted the changes between one laboratory's films no better than assuming none. In–Zn and In–Ga–Zn oxides read 0.45 to 0.75, and no oxide of Hf or Zr could be checked. Other temperatures are nearly unchecked, and the cold values can be much lower still, as Si₃N₄'s was at 100 K.", "at_300_k_w_per_m_k": 0.857, "along_x_y_and_z_at_300_k_w_per_m_k": [0.905, 0.862, 0.805], "by_temperature_w_per_m_k": {"100 K": 0.406, "150 K": 0.573, "200 K": 0.699, "250 K": 0.791, "300 K": 0.857, "400 K": 0.942, "500 K": 0.99, "600 K": 1.02}}, "dielectric_response": {"method": "Perturbation theory in r²SCAN+rVV10 by our DFT code, on a shifted 2×2×2 mesh, with the ions' part from the harmonic modes at Γ. One soft mode can dominate that part in a cell.", "known_error": "These weren't themselves checked against measurements. In 356 oxide cells both constants were a median 2% above those of a method in VASP, whose static constant erred by about 25% against measured oxides. That one was 1.6 to 1.8 times too high for five of nine films with much La or Zr, and only 0.4 to 0.6 of the four highest measured constants, those of Nb₂O₅, SrTa₂O₆, LaLuO₃ and a bismuth borate.", "electronic_dielectric_constant": 3.81, "static_dielectric_constant": 12.4, "mean_born_charges_e": {"Al": 2.94, "O": -1.99, "Sn": 4.02}}, "run_times": ["r²SCAN+rVV10 relaxation, perturbation theory with a field and Allen–Feldman sums in our DFT code (104 atoms): 587 s on 16 vCPUs (AMD EPYC)."]}